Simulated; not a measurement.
{"formula": "Sc3Zr2In4", "space_group": "C2/m", "property": "magnetic moments under pressure", "method": {"name": "r²SCAN, from cells of slightly less and more volume with the shape and atoms relaxed, at 0 K", "program": "dft", "known_error": "In our tests of r²SCAN on three strongly magnetic metals, the net moment's fall with pressure was within 12% of the measured one in two of them, but three times too small in YFe₂, and in 29 crystals whose d ln m/d ln V was 1 or more, another meta-GGA found no magnetic order in half, and typically differed by a factor of two in the rest."}, "notes": ["The remaining notes are on the crystal's structure and ground state.", "r²SCAN can give a metal moments that are too large, or that the real one lacks, and can choose the wrong order."], "values": {"log_moment_slope_with_log_volume": 1.55, "hydrostatic_bulk_modulus_GPa": 80.1}, "structure": {"cell": {"a": 9.461, "b": 4.555, "c": 9.605, "beta": 100.95}, "sites": [["Sc", "2a", 0, 0, 0], ["Sc", "4i", 0.3268, 0, 0.4301], ["Zr", "4i", 0.3432, 0, 0.7809], ["In", "4i", 0.0012, 0, 0.6602], ["In", "4i", 0.3267, 0, 0.1047]], "relaxed_in": "r²SCAN", "starting_structure": "a calculated one from the Alexandria database"}, "ground_state": {"method": "r²SCAN", "program": "dft", "energy_above_hull_meV_per_atom": 74, "magnetic_order": "antiferromagnetic"}, "notes_on_the_results": {"notes": ["With 2% less and more volume (steps of 0.02 in ln V), and the shape and atoms relaxed, in the same magnetic order, the pressure changes by +1.67 and −1.53 GPa, which is a bulk modulus of 80.1 GPa. Each 1% of volume changes a by 0.40%, b by 0.25% and c by 0.38%, and the angles too.", "The integral of the spin density's size, which is 0.30 μB per atom, changes by −3.11% when squeezed and by +3.10% when stretched, so d ln m/d ln V is 1.55."]}, "run_times": {"this_property": ["r²SCAN relaxation in a fixed cell, 9 runs (18 atoms, 210 k-points, spin-polarised): from 32 s (1 step) to 3.0 min (4 steps) on 16 vCPUs, summing to 14 min."]}}